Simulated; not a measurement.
{"material": "A free film of monoclinic (P2₁/c) HfO2 with (100) faces, 6 layers of cations thick, at its crystal's own lattice, with 1 × (O added as a peroxide) on each face of the cell", "series": ["A free film of monoclinic (P2₁/c) HfO2 with (100) faces, 6 layers of cations thick, at its crystal's own lattice, with both faces ended alike. What changes is the ending.", "A free film of HfO2 with faces that come from the fluorite cube's {100}, 6 layers of cations thick, at its crystal's own lattice, with 1 × (O added as a peroxide) on each face of the cell. What changes is the phase and its face.", "A free film of a compound in the phase monoclinic (P2₁/c) with (100) faces, 6 layers of cations thick, at its crystal's own lattice, with 1 × (O added as a peroxide) on each face of the cell. What changes is the compound.", "A free film of monoclinic (P2₁/c) HfO2 with (100) faces, 6 layers of cations thick, at its crystal's own lattice, with n × (O added as a peroxide) on each face of the cell. What changes is the number n."], "method": "Plane-wave PAW DFT in VASP 6.6.1, with static nuclei and a 600 eV cutoff, on a neutral periodic film of Hf12O26 with 14 Å of vacuum and a dipole correction. It was cut from the crystal's r²SCAN+rVV10 structure (indexed on a cell of 5.087, 5.183 and 5.249 Å at 90.0°, 99.3° and 90.0°), with a face of 5.183 × 5.249 Å at 90.0°. Energies are on a 2×2 k-mesh that is shifted off Γ. Levels are on a 2×2 one with Γ, which can miss a band's edge, and so are HSE06's energies, as differences from r²SCAN+rVV10's. One-shot HSE06 is HSE06's energy and levels on r²SCAN+rVV10's orbitals, without self-consistency. There is no vibrational energy, substrate or electrode. The learned potential PET-MAD, with an electrostatic term of ours, relaxed 492 arrangements of a face on 2 cuts of the crystal, with the inside held, and then 61 whole films. It also relaxed 2 starts made from the forms that like films take at another thickness or strain, in a smaller cell or in a like compound. With steps from PET-MAD, r²SCAN+rVV10 relaxed 4 structures, and this is the lowest that keeps the phase. The others ended +0.01, +0.18 and +0.24 eV from it. No larger cell was searched, and no other phase unless this film or a like one fell into it. Every atom was free, with no symmetry. The other functionals' values are single points on that structure and on its crystal's. By our own marks, a film keeps its phase if at most a twentieth of its middle layers' bonds break, as few are new, and as vectors they lie within 0.42 Å of the crystal's on average. A bond that moves by over 1.2 Å counts as broken.", "known_errors": ["We have no measured energy for this sort of ending.", "The crystals' ionisation energies in HSE06, one-shot or self-consistent, against 9 from photoemission on oxides and GaN: 7% off on average (our mark is 10%), and 3 are too large in size; the changes between them are 71% off (mark 50%), and 24 of 27 go the right way. This missed our marks.", "A search with twice the effort, from another seed, found a lower form, by over 0.02 J/m², in 3 of 34 films with an ending or moved ions that keep their phase. The largest gain was 0.09 J/m², or 8% of their mean surface energy.", "The records give the forms so found, but a film with no such start may have missed as much.", "In PBEsol, Quantum ESPRESSO's energies for each area differ from VASP's by 1.1% on average, in 82 of our bare films.", "On average over the 348 of our bare HfO2 films that had both, one-shot HSE06 differs from self-consistent HSE06 by 0.3% in the energy for each area, +0.05 eV (+0.6%) in the ionisation energy and +0.13 eV (+2.5%) in the gap.", "Another code, our DFT code, with its own PAW files, puts the polar, antipolar and tetragonal crystals' r²SCAN+rVV10 energies over the monoclinic's within 2.1 meV per cation of VASP's, and within 3.5%."], "thickness_at_the_crystal's_density_nm": 1.51, "r²SCAN+rVV10_phase": "Of the 40 bonds that its middle has as cut, it has broken 0, and it has made 0 new. As vectors they lie 0.02 Å from the crystal's. The coordination there is 6.8. So it keeps its phase.", "energies": {"about": "The film's energy over that of its crystal and the gases, for the area of its two faces, so it's their mean. The cell takes up 1 O2, as free molecules at 0 K.", "surface_energy_J_per_m2": {"r²SCAN+rVV10": 2.44, "r²SCAN": 2.264, "PBEsol": 2.023, "LDA": 2.081, "one-shot HSE06": 2.209, "HSE06": 2.201, "spread_as_percent_of_the_main_value": 17}, "the_compound's_usual_phase": "monoclinic (P2₁/c)", "the_film's_energy_over_that_phase's_crystal_and_the_gases_meV_per_cation": {"r²SCAN+rVV10": 690.5, "r²SCAN": 640.7, "PBEsol": 572.5, "LDA": 588.9, "one-shot HSE06": 625.1, "HSE06": 622.9}, "coverage": "3.68 × (O added as a peroxide) per nm²", "energy_of_the_change_from_the_bare_film_eV": {"for": "each (O added as a peroxide)", "r²SCAN+rVV10": 0.405, "r²SCAN": 0.508, "PBEsol": 0.353, "LDA": 0.078, "one-shot HSE06": 0.651, "HSE06": 0.644, "methods_agree_on_the_sign": "yes"}}, "r²SCAN+rVV10_stress": {"about": "The film's stress beyond its crystal's, as the mean of its two faces. It's positive where a face would shrink, and x is along the cell's first axis.", "surface_stress_N_per_m": {"xx": 0.49, "yy": -1.32, "xy": 0.22}}, "levels_eV": {"the_top's_vacuum_over_the_bottom's": {"r²SCAN+rVV10": -0.91, "r²SCAN": -0.92, "PBEsol": -0.87, "LDA": -0.86, "HSE06": -0.96}, "about_the_edges": "Against the vacuum beside each face. The film's own edges are its last filled and first empty levels, wherever in the film they lie. The crystal's edges are those of the bulk, placed by the mean potential at the middle layers' cations, so they leave out surface states and confinement.", "the_film's_own_edges": {"r²SCAN+rVV10": {"top": {"ionisation_energy": 6.78, "electron_affinity": 3.51}, "bottom": {"ionisation_energy": 7.7, "electron_affinity": 4.43}, "gap": 3.27}, "one-shot HSE06": {"top": {"ionisation_energy": 7.66, "electron_affinity": 3.05}, "bottom": {"ionisation_energy": 8.58, "electron_affinity": 3.97}, "gap": 4.61}, "HSE06": {"top": {"ionisation_energy": 7.64, "electron_affinity": 3.19}, "bottom": {"ionisation_energy": 8.6, "electron_affinity": 4.15}, "gap": 4.45}}, "the_crystal's_edges": {"r²SCAN+rVV10": {"top": {"ionisation_energy": 8.13, "electron_affinity": 3.57}, "bottom": {"ionisation_energy": 9.04, "electron_affinity": 4.49}, "gap": 4.55}, "one-shot HSE06": {"top": {"ionisation_energy": 8.87, "electron_affinity": 3.11}, "bottom": {"ionisation_energy": 9.78, "electron_affinity": 4.03}, "gap": 5.76}, "HSE06": {"top": {"ionisation_energy": 8.91, "electron_affinity": 3.25}, "bottom": {"ionisation_energy": 9.87, "electron_affinity": 4.21}, "gap": 5.66}}, "change_in_the_crystal's_ionisation_energy_from_the_bare_film_as_the_faces'_mean": {"r²SCAN+rVV10": 0.65, "one-shot HSE06": 0.66, "HSE06": 0.71, "methods_agree_on_the_sign": "yes"}, "a_triplet's_energy_over_this_state_in_r²SCAN+rVV10": "about 3.3. "}, "r²SCAN+rVV10_structure": {"about": "Coordinations are Hoppe's effective ones, with their weighted bond lengths. An anion's charge is Bader's, with its hydrogens'. A face's anions are those down to 1.2 Å under its outer layer of cations.", "space_group_within_0.05_A": "P1", "its_cut_leaves_two_like_faces": true, "the_crystal": {"coordination": 6.8, "bond_A": 2.125, "bader_charge_e": 2.65, "anions": ["4 O on 3 cations at 2.08 Å, -1.30 e", "4 O on 4 cations at 2.19 Å, -1.35 e"]}, "layers_of_cations_from_the_top": {"coordination": [6.2, 6.7, 6.8, 6.8, 6.7, 5.9], "bond_A": [2.114, 2.121, 2.125, 2.126, 2.121, 2.095], "bader_charge_e": [2.58, 2.64, 2.65, 2.65, 2.64, 2.57]}, "spacings_between_them_A": [2.205, 2.785, 2.234, 2.782, 2.2], "their_changes_from_the_crystal's_percent": [-1.5, 0.2, -0.2, 0.0, -1.7], "each_face's_anions_and_any_foreign_ones_inside": {"top": ["1 O on 2 cations at 1.95 Å, -1.19 e", "2 O on 4 cations at 2.22 Å, -1.36 e", "2 O of a peroxide on 2 cations at 2.18 Å, -0.65 e"], "bottom": ["1 O on 2 cations at 1.95 Å, -1.17 e", "2 O on 4 cations at 2.21 Å, -1.36 e", "1 O of a peroxide on 1 cation at 1.97 Å, -0.55 e", "1 O of a peroxide on 2 cations at 2.15 Å, -0.70 e"]}, "cell_A": [[5.183, 0.0, 0.0], [0.0, 5.249, 0.0], [0.0, 0.0, 29.2]], "fractional_positions": {"O": "0.7943 0.4967 0.7601; 0.8104 0.0253 0.7495; 0.5454 0.5997 0.7431; 0.2577 0.9881 0.6891; 0.2265 0.4859 0.6838; 0.7502 0.4605 0.6665; 0.7378 0.9685 0.6638; 0.1568 0.8819 0.6039; 0.3424 0.3803 0.6023; 0.6570 0.7305 0.5778; 0.8452 0.2338 0.5771; 0.2592 0.1448 0.5138; 0.2411 0.6463 0.5137; 0.7594 0.6257 0.4951; 0.7411 0.1241 0.4950; 0.3462 0.5349 0.4316; 0.1557 0.0392 0.4316; 0.8442 0.3911 0.4057; 0.6558 0.8870 0.4050; 0.2322 0.7985 0.3461; 0.2597 0.3017 0.3420; 0.7430 0.2787 0.3230; 0.7494 0.7818 0.3201; 0.2934 0.7315 0.2607; 0.1192 0.2188 0.2577; 0.3866 0.2484 0.2399", "Hf": "0.5655 0.2354 0.7153; 0.9364 0.7454 0.7119; 0.4504 0.7163 0.6384; 0.0457 0.2221 0.6377; 0.9562 0.8921 0.5429; 0.5433 0.3926 0.5424; 0.0434 0.3779 0.4664; 0.4566 0.8778 0.4659; 0.9518 0.0509 0.3710; 0.5435 0.5461 0.3707; 0.0534 0.5435 0.2972; 0.4402 0.0278 0.2938"}}, "run_times": ["a crystal's r²SCAN+rVV10 relaxation in VASP, with steps from PET-MAD (12 atoms): 473 s on 16 vCPUs (AMD EPYC).", "a search of the faces with the learned potential PET-MAD, 7 runs (36 to 38 atoms): 80 to 415 s each on 16 vCPUs (AMD EPYC, Intel Xeon).", "a film's r²SCAN+rVV10 relaxation in VASP, with steps from PET-MAD, 7 runs (36 to 38 atoms): 467 to 1,007 s each on 16 vCPUs (AMD EPYC).", "relaxations with the learned potential PET-MAD, 5 runs (36 to 38 atoms): 23 to 35 s each on 8 vCPUs (AMD EPYC, Intel Xeon).", "a film's single points in VASP, in r²SCAN+rVV10, r²SCAN, PBEsol and the LDA, with Bader's charges by critic2, 2 runs (36 to 38 atoms): 401 to 716 s each on 16 vCPUs (AMD EPYC, Intel Xeon).", "a film's r²SCAN+rVV10 single point in VASP, as a triplet (38 atoms): 852 s on 16 vCPUs (Intel Xeon).", "a film's one-shot HSE06 single point in VASP, after one in r²SCAN+rVV10, 2 runs (36 to 38 atoms): 369 to 400 s each on 16 vCPUs (AMD EPYC).", "a film's HSE06 single point in VASP, after one in r²SCAN+rVV10, 2 runs (36 to 38 atoms): 1,178 to 2,216 s each on 32 vCPUs (AMD EPYC, Intel Xeon).", "a crystal's single points in VASP, in r²SCAN+rVV10, r²SCAN, PBEsol and the LDA, with Bader's charges by critic2 (12 atoms): 158 s on 8 vCPUs (AMD EPYC).", "a crystal's one-shot HSE06 single point in VASP, after one in r²SCAN+rVV10, 2 runs (12 atoms): 101 to 135 s each on 8 vCPUs (AMD EPYC).", "a crystal's HSE06 single point in VASP, after one in r²SCAN+rVV10 (12 atoms): 631 s on 16 vCPUs (AMD EPYC).", "a crystal's single points in VASP, in r²SCAN+rVV10, r²SCAN, PBEsol and the LDA, with Bader's charges by critic2 (12 atoms): 176 s on 16 vCPUs (AMD EPYC).", "a crystal's HSE06 single point in VASP, after one in r²SCAN+rVV10 (12 atoms): 583 s on 32 vCPUs (AMD EPYC).", "a molecule's r²SCAN+rVV10 relaxation in VASP, with steps from PET-MAD, and its single points in the other functionals (2 atoms): 832 s on 16 vCPUs (AMD EPYC)."]}